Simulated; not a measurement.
{"formula": "BiNb2O6", "space_group": "C2/m", "property": "relaxed structure and formation energy", "method": {"name": "r²SCAN", "program": "dft", "known_error": "On oxides and halides in our tests, it missed measured formation enthalpies by 0.07 eV per atom and volumes by 1% on average. Its competing phases and elements may have used any of our builds. Put on one zero, their energies agreed within 0.13 meV per atom in nine of ten, but about one magnetic run in fifty ended in another state."}, "notes": ["A learned potential took the relaxation's first steps, and DFT finished it. No distortion of lower symmetry was looked for, except any that an order of spins or orbitals brings, so the crystal may be unstable against one.", "The values with spin–orbit coupling rest on a further run, with no atom moved and the spins started along c. All the others leave it out. In our tests on four compounds of Pb, formation energies lay 0.12 eV per atom below measured enthalpies on average without the coupling, and 0.03 below with it.", "The hull is built from a list of measured and predicted phases of these elements, in the same method. Most of those were relaxed by a learned potential and then loosely by DFT, which in a few left the potential's cell as it was.", "In our tests the cohesive energies of 22 transition metals missed by 0.4 eV per atom on average, and a compound carries its elements' errors in proportion.", "Without spin–orbit coupling, which lowers free atoms of Tl, Pb, Bi and Po, the cohesive energy is too high.", "The states at the Fermi level are averaged over about 0.1 eV.", "A label such as O1 counts that element's sites, in the structure's order.", "The formation energy is relative to rhombohedral Bi, bcc Nb and O₂ molecules.", "Our list of phases has no other structure of this formula, so none was compared.", "Without a U, r²SCAN can turn an insulating oxide or halide with moments into a metal.", "r²SCAN can give a metal moments that are too large, or that the real one lacks, and can choose the wrong order."], "caution": "Some of these results are doubtful; see the notes after them.", "structure": {"cell": {"a": 10.084, "b": 3.889, "c": 7.254, "beta": 115.85}, "sites": [["Bi", "2a", 0, 0, 0], ["Nb", "4i", 0.179, 0, 0.6185], ["O", "4i", 0.0197, 0, 0.6867], ["O", "4i", 0.2888, 0, 0.4186], ["O", "4i", 0.3439, 0, 0.8797]], "relaxed_in": "r²SCAN", "before_relaxation": {"source": "a calculated one from the Alexandria database", "space_group": "C2/m", "cell": {"a": 10.239, "b": 3.932, "c": 7.357, "beta": 116.08}, "sites": [["Bi", "2a", 0, 0, 0], ["Nb", "4i", 0.1786, 0, 0.6181], ["O", "4i", 0.0209, 0, 0.6893], ["O", "4i", 0.2905, 0, 0.4203], ["O", "4i", 0.3451, 0, 0.878]]}}, "values": {"formation_energy_eV_per_atom": -2.407, "energy_above_hull_meV_per_atom": 115, "cohesive_energy_eV_per_atom": 5.98, "band_gap_eV": 0.0, "states_at_fermi_level_per_eV_per_atom": 0.13, "unenhanced_sommerfeld_coefficient_mJ_per_K2_per_mol_of_atoms": 0.31, "density_g_per_cm3": 6.37, "volume_Å3_per_atom": 14.22, "magnetic_order": "antiferromagnetic", "kind_of_order_is_decided_in_this_method": true, "net_moment_μB_per_formula_unit": 0.0, "formation_energy_with_spin_orbit_eV_per_atom": -2.364, "band_gap_with_spin_orbit_eV": 0.0, "states_at_fermi_level_with_spin_orbit_per_eV_per_atom": 0.23, "dimensions_of_bonding": 3, "is_polar": false, "nearest_neighbours_Å": {"Nb–O": 1.88, "Bi–O": 2.37}, "neighbours": {"Bi": "6 O (2 at 2.37 and 4 at 2.41 Å) [BiO₆ octahedron, angles 73 to 107°]", "Nb": "6 O at 1.88 to 2.25 Å [NbO₆ octahedron, uneven bonds, angles 76 to 104°]", "O1": "2 Nb at 1.88 and 2.25 Å and 1 Bi at 2.37 Å", "O2": "3 Nb (2 at 2.01 and 1 at 2.17 Å)", "O3": "1 Nb at 1.90 Å and 2 Bi at 2.41 Å"}, "shortest_distances_of_other_pairs_Å": {"Nb–Nb": 3.25, "Bi–Nb": 3.76, "Bi–Bi": 3.89}, "lowest_mixture_of_other_formulas": [{"formula": "Nb2O5", "space_group": "C2/c", "share_of_atoms": 0.518, "formation_energy_eV_per_atom": -2.889, "structure_is_from": "the Materials Project"}, {"formula": "BiNbO4", "space_group": "Pnna", "share_of_atoms": 0.444, "formation_energy_eV_per_atom": -2.304, "structure_is_from": "the Materials Project"}, {"formula": "Bi", "share_of_atoms": 0.037}], "energy_above_that_mixture_meV_per_atom": 115}, "notes_on_the_results": {"notes": ["Through its 6 O, Bi shares edges with 2 Bi, and corners with 8 Nb. Through its 6 O, Nb shares edges with 3 Nb, and corners with 4 Bi and 2 Nb (Nb–O–Nb 151°).", "Its electrons could fill whole bands, but these overlap the next by at least 0.94 eV.", "The moments vanish in a run with spin–orbit coupling, so the magnetic order that is given may exist only without it."]}, "run_times": {"relaxation_and_ground_state": ["The learned potential PET-MAD, first guess at the structure, which DFT may not use (9 atoms): 11 s on 4 vCPUs (Intel Xeon).", "r²SCAN single point, 18 runs: from 7 s (9 atoms, 160 k-points, spin-polarised, light settings) to 37 s (36 atoms, 48 k-points, spin-polarised, light settings) on 4 vCPUs, summing to 5.5 min.", "r²SCAN single point (18 atoms, 378 k-points, spin-polarised): 13 s on 16 vCPUs (AMD EPYC).", "r²SCAN relaxation (9 atoms, 288 k-points, spin-polarised, 7 steps): 56 s on 4 vCPUs (Intel Xeon 6975P-C).", "r²SCAN relaxation (18 atoms, 378 k-points, spin-polarised, 6 steps): 5 s on one H100 GPU.", "r²SCAN single point with band energies (18 atoms, 378 k-points, bands at 257 k-points, spin-polarised): 27 s on 16 vCPUs (AMD EPYC).", "r²SCAN single point with density of states (18 atoms, 80 k-points, 640-point k-mesh for the density of states, spin-polarised): 62 s on 4 vCPUs (Intel Xeon 6975P-C).", "r²SCAN+SOC single point with density of states (18 atoms, 80 k-points, 640-point k-mesh for the density of states): 24 s on one H100 GPU.", "r²SCAN+SOC single point with density of states, 2 runs (18 atoms, 80 k-points, 640-point k-mesh for the density of states): 6.8 to 9.2 min each on 16 vCPUs (AMD EPYC).", "Together these used 5.0 vCPU-hours and 29 s of an H100."]}}